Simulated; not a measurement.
{"fragment": "Ni(cyclo[CCHCHCHCH])(CH2CHCH2)", "formula": "NiC8H9", "face": "NiAl(100)", "about": "Part of a network of reactions for the thermal atomic layer deposition of NiAl on itself. The slab was cut from the crystal at rev-vdW-DF2's lattice (a = 2.881 Å), and is 8.6 Å thick, with its lowest 57% of atoms held and Al outermost. In rev-vdW-DF2 its surface energy is 26% above that of the lowest face that was tried, (110), at chemical potentials midway between those of the film's equilibria with its two neighbouring solids. In rev-vdW-DF2's tests of this slab with Cl, CO and an adatom, a finer k-mesh than the energies' moved an energy of adsorption by up to 0.02 eV (1.4%), a wider cell (where the site was the same) by 0.007 eV (0.4%), and more held layers by 0.03 eV (1.9%), where the percentages are of those energies' mean size.", "method": "Plane-wave PAW DFT. rev-vdW-DF2 made the structures and vibrations, from starts that learned potentials proposed, and r²SCAN+rVV10, optB88-vdW and RPBE are single points on those structures. optB88-vdW is close kin to rev-vdW-DF2, so their agreement shows little, and RPBE has no dispersion, so it binds large fragments too weakly. A star marks what is adsorbed. Each fragment is alone in its cell on a clean face, where a film that grows is crowded and rough. Energies are electronic, with no zero-point energy unless they say so. The slab is Al48Ni36, with its lowest 48 atoms held, in a cell of 1.00 nm² by 25 Å, with a dipole correction. Its k-mesh is 2×2 shifted for structures and 3×3 shifted for energies, which are extrapolated from a Gaussian smearing of 0.2 eV. Each energy had a search for lower electronic states. rev-vdW-DF2's also tested for a magnet, and the other methods have spin only where it found one. Free molecules and solids were relaxed in rev-vdW-DF2 too, in cells and meshes of their own, and each method has one cutoff for them and the slab. Atoms count as bonded within 1.22 times the sum of their covalent radii plus 0.1 Å, and hollows of different stacking aren't told apart. Wavenumbers are with the slab held still, so by the reduced mass the stretch of a bond to one of its atoms is too low, by up to about half where that atom is much the lighter.", "search": "The learned potential PET-MAD relaxed 112 starts, which were made by docking it at random sites. It then tried 96 changes to the lowest. Another learned potential relaxed 144 more starts. DFT relaxed 5 of the proposed structures.", "known_errors": ["Against 9 binding energies of H, O and small molecules on Ru, Rh and Ir, derived from measurements, the mean absolute error was 0.33 eV (29% of the mean size) in rev-vdW-DF2, 0.49 (43%) in r²SCAN+rVV10, 0.33 (29%) in optB88-vdW and 0.29 (25%) in RPBE. In rev-vdW-DF2, all of them were too strong. RPBE's error is mostly that of NH₃ and two alkanes, which it binds too weakly or not at all. In rev-vdW-DF2, 7 differences between them of over 0.2 eV (0.61 on average) were 25% off, and 100% had the right sign. So rev-vdW-DF2 missed our pass mark (0.2 eV and 25%, with differences under 50% off and 85% right in sign). Trends between faces are barely tested. No measured case had a halogen, a precursor or a large ligand, or was on Mo or a compound.", "In all 26 whole reactions that were checked against tabulated enthalpies (of metal halides, carbonyls and RuO₄), all four methods put the way from the gaseous precursor to the film too far uphill, by a mean 1.6 to 1.9 eV a molecule (47% to 57% of the mean size). Their spread doesn't show this error, and how it's shared among the steps is unknown.", "A random 75 early fragments were searched again, about three times as hard and from another seed. In rev-vdW-DF2 that found a state over 0.1 eV lower (3% of a mean formation energy) in 6 of them, by at most 0.8 eV. The larger ones among them had had about 50 to 65 starts on PET-MAD, where later ones have 112."], "first_starts_that_became_something_else_on_PET-MAD": {"Ni(cyclo[CCCHCHCH])(CH2CHCH2)* + H*": 3, "Ni(CH2CHCH2)* + cyclo[CCHCHCHCH]*": 3, "Ni(cyclo[CCHCHCHCH])* + CH2CHCH2*": 2, "Ni(cyclo[C(CH2CHCH2)CHCHCHCH])*": 2, "others": 3}, "formation_energy_eV": {"reaction": "Ni(solid) + 8 CH4(g) → Ni(cyclo[CCHCHCHCH])(CH2CHCH2)* + 11.5 H2(g)", "rev-vdW-DF2": 6.1, "r²SCAN+rVV10": 6.92, "optB88-vdW": 6.11, "RPBE": 8.54, "range": "2.44 eV, 35% of their mean size (0.82 eV without RPBE)", "signs": "agree"}, "in_rev-vdW-DF2": {"bonded": "Ni to 4 Al and 1 Ni; C to 1 Al (×5); C to 2 Al", "bonds_to_the_slab_Å": {"Ni1–Al(s)": [2.4, 2.4, 2.41, 2.41], "Ni1–Ni(s)": [2.67], "C2–Al(s)": [2.29], "C7–Al(s)": [2.29], "C10–Al(s)": [2.51, 2.54], "C11–Al(s)": [2.53], "C13–Al(s)": [2.29], "C15–Al(s)": [2.34]}, "own_bonds_Å": {"Ni1–C2": 2.19, "Ni1–C5": 1.93, "C2–C5": 1.45, "Ni1–C7": 2.19, "C5–C7": 1.45, "Ni1–C10": 1.97, "C10–C11": 1.43, "C11–C13": 1.44, "C13–C15": 1.45, "C10–C17": 1.44, "C15–C17": 1.43}, "bader_charge_e": -3.08, "bader_charges_e": {"Ni1": -0.84, "C2": -0.45, "C5": -0.09, "C7": -0.45, "C10": -0.36, "C11": -0.23, "C13": -0.37, "C15": -0.34, "C17": -0.22}, "work_function_eV": {"clean": 4.22, "with_it": 3.69}, "d_band_centre_of_the_bonded_atoms_when_clean_eV": -1.98, "largest_move_of_a_slab_atom_Å": 0.17, "wavenumbers_cm-1": "70 110 113 123 156 174 184 205 207 247 265 314 329 343 418 549 581 591 671 697 725 757 784 790 816 827 830 876 943 964 966 973 986 1039 1065 1126 1151 1183 1253 1292 1336 1337 1365 1391 1408 2857 2860 3042 3046 3057 3058 3075 3077 3086", "poses_and_their_eV_above_it_on_the_structures_mesh": [["Ni to 4 Al and 1 Ni; C to 1 Al (×5); C to 2 Al", 0.0], ["Ni to 4 Al; C to 1 Al (×7); C to 2 Al", 0.13], ["Ni to 4 Al; C to 1 Al (×5)", 0.18], ["Ni to 4 Al; C to 1 Al (×7)", 0.19], ["Ni to 4 Al; C to 1 Al (×6)", 0.34]], "structure_Å": "Ni1 0.00 0.00 1.26; C2 0.51 -1.83 2.37; H3 1.41 -2.44 2.19; H4 -0.29 -2.41 2.84; C5 0.79 -0.52 2.95; H6 0.26 -0.17 3.83; C7 1.88 0.24 2.37; H8 2.79 -0.36 2.18; H9 2.11 1.21 2.83; C10 -1.54 0.99 1.98; C11 -2.88 0.51 2.11; H12 -3.17 -0.54 2.21; C13 -3.82 1.59 2.19; H14 -4.82 1.53 2.63; C15 -3.03 2.81 2.21; H16 -3.40 3.76 2.62; C17 -1.66 2.42 2.12; H18 -0.82 3.12 2.23; Ni(s) 0.08 -0.07 -1.40; Al(s) -1.97 -0.37 -0.08; Al(s) 0.39 -2.06 0.09; Al(s) -0.41 1.95 -0.09; Al(s) 2.04 0.42 0.08; Al(s) -4.36 1.19 0.01; Al(s) -2.79 3.54 0.00"}, "notes_on_the_results": {"doubts": ["It has a ring that lies on the slab, and holds its Ni by only one carbon, so it's well on the way to splitting."]}, "run_times": ["a search for a fragment's poses with the learned potential PET-MAD (102 atoms): 973 s on 16 vCPUs (AMD EPYC).", "relaxations with a learned potential, and not DFT (102 atoms): 52 s on one shared H100.", "rev-vdW-DF2 relaxation of a slab, 6 runs (84 to 102 atoms): 53 to 248 s each on 16 vCPUs (AMD EPYC, Intel Xeon).", "rev-vdW-DF2 single point on a slab, with a search for lower electronic states, 3 runs (84 to 102 atoms): 25 to 1,188 s each on 16 vCPUs (AMD EPYC, Intel Xeon).", "r²SCAN+rVV10 single point on a slab, with a search for lower electronic states, 2 runs (84 to 102 atoms): 193 to 214 s each on 16 vCPUs (Intel Xeon).", "optB88-vdW single point on a slab, with a search for lower electronic states, 2 runs (84 to 102 atoms): 37 to 132 s each on 16 vCPUs (AMD EPYC, Intel Xeon).", "RPBE single point on a slab, with a search for lower electronic states, 2 runs (84 to 102 atoms): 58 to 95 s each on 16 vCPUs (Intel Xeon).", "rev-vdW-DF2 force constants of an adsorbate by finite differences in the DFT code, 3 runs (102 atoms): 658 to 1,249 s each on 16 vCPUs (Intel Xeon)."]}